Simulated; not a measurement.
{"formula": "Sr9Cu2Zn4O14", "space_group": "C2/m", "property": "point defect", "of": {"defect": "Zn vacancy", "site": ["Zn", "4i", 0.3899, 0, 0.7972]}, "method": {"name": "r²SCAN supercell at one k-point, searched from several starting structures in PBEsol, corrected for its size, and set against HSE06's band edges", "program": "VASP 6.6.1, with our DFT code for the band edges and the permittivity, and pydefect 0.10.1 for the correction", "known_error": "This sort of defect wasn't checked systematically, but donors' levels deeper than 0.1 eV were 0.4 eV from measured ones on average, and anion vacancies' 0.6 eV, and localised holes were up to 0.8 eV too deep; formation energies were 0.5 eV off for Schottky and Frenkel pairs, nearly all in halides, and a like calculation of neutral oxygen vacancies was 0.8 eV off."}, "notes": ["At a charge of 0 or above, the vacancy's holes can bond the anions around it in many ways. So further starting structures brought those anions together, or moved one towards the empty site. The most promising new structures, if any, were also relaxed in r²SCAN, and count where it finds them clearly lower. A still lower one isn't ruled out.", "The remaining notes are on the crystal's structure and ground state.", "r²SCAN binds monovalent Cu in oxides too weakly against divalent Cu and the metal, by about 0.1 eV for each Cu atom in our test against measurement. So it makes Cu₂O unstable against CuO and Cu, though the real one is stable.", "r²SCAN puts Cu's and Ag's filled d levels too high, so such a compound's gap is typically 0.8 to 1.5 eV too narrow, and can close."], "caution": "Some of these results are doubtful; see the notes after them.", "structure": {"cell": {"a": 22.109, "b": 3.614, "c": 11.298, "beta": 98.62}, "sites": [["Sr", "2a", 0, 0, 0], ["Sr", "4i", 0.0096, 0, 0.3087], ["Sr", "4i", 0.1866, 0, 0.3977], ["Sr", "4i", 0.1862, 0, 0.7251], ["Sr", "4i", 0.1934, 0, 0.0703], ["Cu", "4i", 0.3933, 0, 0.1238], ["Zn", "4i", 0.3899, 0, 0.7972], ["Zn", "4i", 0.3975, 0, 0.4616], ["O", "4i", 0.0811, 0, 0.5906], ["O", "4i", 0.0936, 0, 0.1437], ["O", "4i", 0.2974, 0, 0.7689], ["O", "4i", 0.3033, 0, 0.4297], ["O", "4i", 0.3095, 0, 0.0986], ["O", "4i", 0.4114, 0, 0.6355], ["O", "4i", 0.4748, 0, 0.1497]], "relaxed_in": "r²SCAN", "starting_structure": "a measured one from the Crystallography Open Database"}, "values": {"host_band_gap_eV": 3.63, "stable_charges": [2, -1, -2], "further_charges_may_be_stable": true, "transition_levels": [{"charges": "+2/-1", "above_valence_band_eV": null, "below_conduction_band_eV": null}, {"charges": "-1/-2", "above_valence_band_eV": 0.9, "below_conduction_band_eV": 2.73, "kind": "hole localised at the defect"}], "formation_energy_with_fermi_level_at_valence_band_top_eV": {"+2": 3.53, "+1": 4.68, "0": 4.72, "-1": 5.02, "-2": 5.93}, "formation_energy_with_fermi_level_in_mid_gap_eV": 2.29, "growth_for_these_energies": {"favours_the_defect": "most", "chemical_potentials_from_elements_at_0_K_eV": {"Zn": -1.34}, "in_equilibrium_with": ["elemental Cu", "solid SrO from the Materials Project", "solid Sr₂CuO₃ from the Materials Project", "solid SrZnO₂ from the Materials Project"]}, "unpaired_electrons": {"+2": 0, "-1": 1, "-2": 0}, "capture_of_a_carrier": {"charge_before": -1, "captures": "electron", "zero_phonon_line_eV": 2.73, "relaxation_energy_eV": 0.83, "mean_phonon_energy_meV": 39, "huang_rhys_factor": 21.1, "classical_barrier_to_nonradiative_capture_eV": 1.1, "emission_peak_if_radiative_eV": 1.9, "emission_width_at_300_K_eV": 0.53}}, "ground_state": {"method": "r²SCAN", "program": "our DFT code", "energy_above_hull_meV_per_atom": 2, "magnetic_order": "none"}, "notes_on_the_results": {"notes": ["Charges from +2 to −2 were calculated, in a supercell of 87 atoms whose images lie 10.8 Å apart. There, at one mean-value k-point, away from Γ, VASP relaxed 31 defect structures with PBEsol, and then, with r²SCAN, the best at each charge that the defect held. A relaxation stops, often at its first step in the second functional, once it is predicted to gain under 4 meV more in the first or 8 meV in the second, and that gain is counted. One that runs out of steps may have up to 50 meV left. The size correction (after Kumagai and Oba) uses a static permittivity of 12.0 to 13.2 by axis. Of two sites it is on the one that is lowest at a charge of −2, by 0.17 eV in PBEsol. Its other charges were started only there, and on another site its levels may differ.", "Aligned by the mean electrostatic potential, HSE06's valence-band top lies 1.03 eV below r²SCAN's, and its conduction-band bottom 0.26 eV above r²SCAN's, whose gap is 2.34 eV with the supercell's settings. Unless it is said below, a deep level stays put while those edges move, so its depth changes by that edge's shift.", "The level (+2/−1) isn't settled, since if the localised hole comes out too deep, it comes out too near the valence band. The crossing (+2/−2) doesn't depend on that, and lies 0.60 eV above the valence-band top. At the level (−1/−2) the hole is localised on a single O (one with 5 Sr neighbours). Its energy is taken from the orbital that it empties, in the distorted cell with that orbital filled, since r²SCAN would spread it out, and moves with the valence-band top from r²SCAN to HSE06.", "At a charge of −2, its 4 nearest O (at first 1.94 to 2.02 Å away) move about 0.15 Å outwards. At a charge of +2, one O atom nearby moves 1.7 Å, into the empty site, and then has 2 O at 1.48 Å. At a charge of −1 the defect has the localised hole. 73% of its orbital is on one O. The O's 5 bonds to Sr, of 2.32 to 2.52 Å, lengthen by 0.10 Å.", "At a charge of 0 it or the atoms near it can rearrange, but the best such structure that was found misses being stable by 0.20 eV where it comes nearest: one O atom nearby moves 1.6 Å, and then has 1 O at 1.50 Å.", "These energies put the crystal 2 meV per atom above its competing phases of other formulas, which is within the functional's error, so it is taken as level with them, which narrows the chemical potentials' range or fixes them.", "At a charge of −1 the defect can capture an electron from the conduction-band bottom, which frees 2.73 eV. The atoms then move, by 2.6 amu^½ Å in mass-weighted distance, and give 0.83 eV to phonons, so the emission peaks at 1.90 eV. Of that relaxation, 0.31 eV is the correction for the cell's size, mostly for the ions' polarisation beyond it. The motion and its forces are only those within the cell. By the forces that set off that motion, the phonons' mean energy is 39 meV, and so the Huang–Rhys factor is 21. That makes the band 0.42 eV wide at half its height in the cold, and 0.53 eV at 300 K. The two states' parabolas cross 1.1 eV up, which is the classical barrier to capture without light. Any error in HSE06's gap passes into these energies. Stiff modes rule the phonons' mean energy, so the Huang–Rhys factor is a lower bound. In our tests in GaN, this method's emission peaks were 0.15 to 0.9 eV too low.", "With the Fermi level at the valence-band top, Cu on Zn's site and a distant vacancy of Cu together cost 2.0 eV less, so there this vacancy may turn into such a pair. By this method a hole also traps itself in the perfect crystal, by 0.60 eV, so no more than the rest of its depth binds it to the defect.", "These numbers aren't settled, and are only for information. Counted from the valence-band top, the runs put the level (+2/−1) at 0.50 eV.", "O₂ is taken as no richer than at 1000 K and 1 bar, and all else is at 0 K. With the Fermi level less than 0.67 eV below the conduction-band bottom its energy is below zero, so it would form until it had pushed the Fermi level back.", "Only the nearest neighbours are listed, so longer bonds may be left out. HSE06 often makes so wide a gap too narrow, by a few tenths of an eV or, in the widest, by over 2 eV, so levels may lie further from one edge or both than is given, and one just inside the true gap may be missed. The edges' error also passes into the formation energies of charged states, and of those with a shallow or localised carrier."]}, "run_times": {"this_property": ["Our DFT code, r²SCAN single point (29 atoms, 40 k-points): 28 s on 4 vCPUs (AMD EPYC).", "Our DFT code, HSE06 single point with band energies (29 atoms, 40 k-points, bands at 2 k-points): 4.3 min on 32 vCPUs (AMD EPYC).", "Our DFT code, r²SCAN single point with band energies (29 atoms, 60 k-points, bands at 4 k-points): 11 s on 16 vCPUs (AMD EPYC).", "Our DFT code, r²SCAN DFPT Γ-point phonons, permittivity and Born charges with their ground state (29 atoms, 40 k-points, further k-points of its own for the field's response): 3.1 min on 16 vCPUs (AMD EPYC).", "pydefect, finite-size charge corrections, 33 runs: 2 to 7 s each on 4 vCPUs, summing to 1.7 min.", "Its runs, timed or not, include those on the perfect crystal, and any on an element, but not those behind its hull of competing phases."]}}